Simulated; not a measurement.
{"formula": "UPdSi", "space_group": "Pnma", "property": "altermagnetism and spin splitting", "method": {"name": "r²SCAN", "program": "dft", "known_error": "Its classing of a given order agreed with a second analysis for all 137 antiferromagnets in our tests, so it is as sure as the calculated order and structure."}, "notes": ["These values belong to the calculated collinear order, which may well not be the real one, and another order would have others.", "The values leave out spin–orbit coupling.", "The remaining notes are on the crystal's structure and ground state.", "A partly filled 5f shell has several states in r²SCAN, and a calculation can end in one that is up to 0.1 eV per atom above the lowest, with another gap and another ranking of the magnetic orders. In our tests, r²SCAN's volumes for metals with moments on uranium ran from 4% too small to 7% too large.", "The moments on uranium are the spins alone, without the orbital moment, which opposes the spin and is usually as large or larger. The real moments on uranium, and their order, may be quite different, and in many such metals they vanish.", "DFT can miss strong correlation in the 5f bands of uranium, so the real states at the Fermi level may be quite different.", "r²SCAN can give a metal moments that are too large, or that the real one lacks, and can choose the wrong order."], "caution": "The crystal's structure or ground state is in some doubt; see the notes after the results.", "structure": {"cell": {"a": 7.18, "b": 4.335, "c": 7.399}, "sites": [["U", "4c", -0.0091, 0.25, 0.1966], ["Pd", "4c", 0.1799, 0.25, 0.579], ["Si", "4c", 0.2971, 0.25, 0.9023]], "relaxed_in": "r²SCAN", "starting_structure": "a calculated one from the Materials Project"}, "values": {"is_altermagnet": false, "largest_spin_moment_within_a_sphere_μB": 2.32, "best_other_order_less_best_altermagnet_meV_per_magnetic_atom": -19}, "measured": ["Measured: ordered moment 1.4 μB (for U, at 3.5 K, by neutron diffraction, on a powder)."], "ground_state": {"method": "r²SCAN", "program": "dft", "energy_above_hull_meV_per_atom": 0, "magnetic_order": "antiferromagnetic"}, "notes_on_the_results": {"notes": ["In the calculated order, spins are opposed in half of the U–U pairs at 3.63 Å and in none at 3.68 Å. The real crystal's pattern can be another.", "It isn't an altermagnet, since a translation takes one spin's atoms to the other's, which makes the two spins' bands the same at every k-point. Of the orders that were searched, the best altermagnet lies 19 meV per U higher. That compares the best order of each sort on the structure and k-points of the search's rougher runs, and so leaves out what each gains by relaxing.", "The remaining notes are on the crystal's structure and ground state.", "In its magnetic order, a distortion shifts atoms by up to 0.02 Å, which is averaged out in the structure that is given."]}}